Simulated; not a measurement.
{"formula": "Ba2Au6ZnSi", "space_group": "Fm-3m", "property": "orbital make-up of the electronic states", "method": {"name": "r²SCAN, with Löwdin's projections of the states", "program": "our DFT code", "known_error": "In our tests on 61 crystals, our DFT code and VASP agreed within 0.05 eV on a centre and 1 point on a share nine times in ten, but another choice of orbitals often changes a share by 10 to 60% of itself, and typically moves a centre by 0.1 eV, or by 0.3 for an early metal's d and 0.7 for a metal's p."}, "notes": ["Our DFT code projects the states on free atoms' orbitals, made orthogonal by Löwdin's method, and our own script averages over energy, so counts and shares are approximate.", "A shell's centre is the mean energy of the middle 80% of its filled states, over all its element's atoms, and its marks are the means around their 10% and 90% points. Its count includes its share of the bonds, so a formally empty shell has one too.", "In our tests against measurement (in arXiv:1505.05245 and arXiv:2007.11150), r²SCAN put the d states of Zn and Cd 1.6 to 3.2 eV too high.", "Energies are from the Fermi level, and states are counted down to −12 eV, or −17 for Ba 5p, Zn 3d and Si 3p. A shell may have gaps between its marks, so its centre is a mean and needn't be a level. Weight in a distant band can pull a mark far out, and the centre too.", "Densities of states are of both spins, and are converged to about 5%, except beside narrow peaks and in dips. Those at the Fermi level are averaged over about 0.1 eV, so beside a steep edge they take in its tail.", "The empty d shell of Ba is projected on for the shares, and not for the counts.", "The d shell of Ba is wide enough to take in part of the neighbours' states, so its weight at the Fermi level can be too high.", "These states are calculated without spin–orbit coupling, which would split Au 5d and Ba 5p."], "caution": "Some of these results are doubtful; see the notes after them.", "values": {"filled_shells": {"Ba 5p": {"electrons_per_atom": 6.0, "centre_eV": -14.04, "lower_mark_eV": -14.1, "upper_mark_eV": -14.0}, "Au 5d": {"electrons_per_atom": 9.8, "centre_eV": -4.47, "lower_mark_eV": -5.7, "upper_mark_eV": -3.6}, "Zn 3d": {"electrons_per_atom": 9.9, "centre_eV": -7.65, "lower_mark_eV": -7.9, "upper_mark_eV": -6.4}, "Si 3p": {"electrons_per_atom": 3.4, "centre_eV": -4.07, "lower_mark_eV": -6.9, "upper_mark_eV": -0.6}}, "states_at_the_fermi_level_per_eV_per_atom": 0.26, "mean_states_per_eV_per_atom_in_ranges_from_the_fermi_level": {"−1.5 to 0 eV": 0.25, "−0.3 to 0 eV": 0.27, "0 to 0.3 eV": 0.25, "0 to 1.5 eV": 0.41}, "shares_at_the_fermi_level_percent": {"Ba 5d": 29, "Si 3p": 15, "Au 5d": 10, "the rest": 46}, "states_at_the_fermi_level_per_eV_per_atom_of_its_element": {"Ba 5d": 0.38, "Au 5d": 0.042, "Zn 3d": 0.01, "Si 3p": 0.4}}, "structure": {"cell": {"a": 9.924}, "sites": [["Ba", "8c", 0.25, 0.25, 0.25], ["Au", "24e", 0.2537, 0, 0], ["Zn", "4a", 0, 0, 0], ["Si", "4b", 0.5, 0.5, 0.5]], "relaxed_in": "r²SCAN", "starting_structure": "a calculated one from the Alexandria database"}, "ground_state": {"method": "r²SCAN", "program": "our DFT code", "energy_above_hull_meV_per_atom": 106, "magnetic_order": "none"}, "notes_on_the_results": {"notes": ["Within 1.5 eV of the Fermi level the density of states, per eV and atom and averaged over about 0.1 eV, is highest (0.67) at the upper end of that range. Within 1.5 eV of the Fermi level it is lowest (0.23) at −1.15 eV.", "The rest of the states lies in shells that aren't named, such as most elements' outer s, or in no orbital, as between the atoms. At the Fermi level it is so large that the named shells are a poor description. Most metals' empty p shells aren't projected on, so their neighbours' counts and shares take in part of that weight."]}, "run_times": {"this_property": ["Our DFT code, r²SCAN single point with density of states, 2 runs (10 atoms, 6×6×6 k-mesh, 12×12×12 k-mesh for the density of states): 49 to 50 s each on 4 vCPUs (Intel Xeon).", "Of these, the runs added for the analysis of the shells (methods run: r²SCAN) used 3.3 vCPU-minutes.", "Of these, the runs added for the analysis of the Fermi level (methods run: r²SCAN) used 3.3 vCPU-minutes.", "A calculation may also rest on runs that weren't added for it."]}}